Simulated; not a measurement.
{"film": "densified amorphous SiO₂", "gas": "Ar", "method": "Plane-wave PAW DFT in VASP 6.6.1, at Γ, in fixed periodic cells with one neutral molecule or atom of the gas. The learned potential PET-MAD-S 1.6, with D3, proposed the sites and paths, and chose the optimiser's steps. Any structure here was then relaxed on r²SCAN+rVV10's own forces, with a cutoff of 400 eV and VASP's standard PAW datasets for most non-metals. Those settings also gave the vibrations, and leave multiple bonds such as N₂'s about 1% too long. Energies are single points at those structures, with more accurate datasets and a cutoff of 600 eV, in r²SCAN+rVV10, rev-vdW-DF2, PBE0-D3(BJ) and r²SCAN. The last lacks long-range dispersion, and any of them may prefer another site or path than the first's. Spin is assumed to be absent. Energies have no zero-point or thermal term, unless they say so.", "cells": "The film is modelled by 5 periodic cells, with no surface, which were chosen from 12 for a low energy and a wide gap. Each was built from chosen groups, with no dangling bond, by Wooten, Winer and Weaire's bond switching on our own rough springs, at a chosen 2.7 g/cm³, so its chemistry is assumed, and a deposited film has more defects. The learned potential PET-MAD-S 1.6 then relaxed each, with or without a brief anneal, and kept whichever of 40 or more local disturbances lowered it, and r²SCAN+rVV10 relaxed it to zero stress. This case tried 5 of them, with their atoms relaxed again in VASP.", "check_against_measurements": "This case has no verdict of its own. r²SCAN+rVV10's medians, with zero-point energy, were compared with measurements by marks that were set beforehand. Plain, melt-quenched amorphous SiO₂ passes, against silica glass. For He, Ne, H₂, O₂, Ar and N₂ the barriers to diffusion are off by 0.11 eV (14%) on average, and the permeabilities, at 200 to 1,000 °C, by a factor of 5. With Kr too, the permeabilities' activation energies are off by 0.16 eV (19%). Ar's barriers are too high, and O₂'s and N₂'s too low. SiO₂ of ordinary density that was built by bond switching is too open: its permeabilities are about 30 times too high, and their activation energies just miss their mark of 25%. A looser set of four barriers to diffusion, whose real films may differ from these cells, is off by 44%, and misses its mark of 35%. He's in amorphous ZrSiO₄ is within 1%, and water's is too low by under 10% in SiO₂ and by about a quarter in porous SiCOH, but H₂'s in hydrogenated carbon is six times too high. Against membranes that probably have pores or defects, with no mark, the activation energies of He and H₂ in SiC:H are six to eight times too high, and in the most methylated SiCOH, He's is about 20% too high and CO₂'s a third of the measured one. So a deposited film may pass a gas far more easily than these cells do.", "known_errors": "These are of the barrier to permeation in r²SCAN+rVV10, with percentages of the values' mean size. A case's cells scatter by 0.42 eV (37%) on average, as a standard deviation, so a median of five is itself rough. In cells of 22 films, nearly all of light elements, eight k-points or single points in a second code (our DFT code) each moved it by under 0.01 eV (under 1%) on average. Relaxing at the final settings moved it by 0.02 eV (1%), mostly through one cell that fell by a fifth. In the learned potential, eight copies of the cell with one molecule lowered it by 0.04 eV (3%) on average, and by up to 0.12 eV, in the 20 that converged. A harder search from another seed gave the same value, to 0.03 eV, in 24 of 28 cells, a lower one in two, a higher one in one, and no path in one. ", "film_alone": {"atoms_in_a_cell": {"Si": 40, "O": 80}, "density_g_per_cm3": 2.55, "median_gap_at_Γ_eV": {"r²SCAN+rVV10": 6.13, "rev-vdW-DF2": 5.42, "PBE0-D3(BJ)": 8.2, "r²SCAN": 6.24}}, "definitions": "A cell's path is the lowest that was found on which the gas can go on without end, in any one direction, through the periodic film. A window is a narrow place between two voids, and a top is a maximum of the energy along a path. The barrier to permeation is the highest top's energy minus the free gas's, and is negative where the whole path lies below that. The barrier to diffusion is that top's energy minus the cell's lowest site's, for a gas that has come to equilibrium among the sites. The gas has to stay whole, with no new covalent bond, though it may bind to a metal's ion, and H₂O, NH₃, HF and H₂ to any cation. Nothing here includes pinholes, cracks, grain boundaries, pores wider than a cell or transport after a reaction, any of which can carry far more in a real film. The potential searched the windows, dropping any hop in which the gas reacts, and it alone shows that a path joins up. DFT converged those of its tops that could be the highest, and their rivals, and then relaxed to both sides of the highest. A ring is a loop of the film's bonds at that top. The gas is followed in straight lines from the top to the minima on both sides, and may cross the smallest ring well before or after the top, which counts only if that ring is still whole. A larger ring is also named if one was found around the gas at the top. A top's lowest vibration is taken for the one along the path, and is left out. The gas's vibrations are harmonic, with the film held. One whose force constant is negative or under 0.05 eV/Å² is listed as soft, and is raised to that wherever it's used. The film's strain energy is that of its atoms as they stand, with the gas taken away, minus the relaxed film's. Two of the film's atoms count as bonded up to 0.33 Å beyond their covalent radii's sum, but not a metal to a metal, Si or Ge, nor two cations that only share an edge. A bond is listed as broken or made only if their distance also changes by more than 0.5 Å.", "cells_with_a_value": 5, "median_barrier_to_permeation_eV": {"r²SCAN+rVV10": 2.2, "rev-vdW-DF2": 2.29, "PBE0-D3(BJ)": 2.29, "r²SCAN": 2.48}, "methods_with_dispersion_agree_on_that": {"on_the_sign": true, "spread_eV": 0.09, "as_a_percent_of_r²SCAN+rVV10's": 4}, "median_barrier_to_diffusion_eV": {"r²SCAN+rVV10": 2.17, "rev-vdW-DF2": 2.31, "PBE0-D3(BJ)": 2.16, "r²SCAN": 2.19}, "r²SCAN+rVV10's_medians_with_the_gas's_zero-point_energy_eV": {"permeation": 2.23, "diffusion": 2.19}, "rough_permeability": {"about": "By transition-state theory at each cell's highest top alone: (kT/h) × (q_top/q_gas) × exp(−E/kT) × L²/(3V) ÷ RT. E is the barrier to permeation with no zero-point energy, L the path's repeat and V the cell's volume. q_top is the partition function of the gas's vibrations there, less the lowest, and q_gas the free ideal gas's in a unit volume, both from the bottoms of their wells. Every method takes r²SCAN+rVV10's vibrations. For a dilute gas, the flux through a film is this times the difference in pressure, divided by the thickness. It leaves out other paths and tops, tunnelling, the film's own motion and any change in the film on heating. It's therefore uncertain by a power of ten at best, and by many where the barrier is high, the film is cold or the cells differ.", "median_log10_of_mol_per_m_s_Pa": {"25 °C": {"r²SCAN+rVV10": -51.9, "rev-vdW-DF2": -53.4, "PBE0-D3(BJ)": -53.4, "r²SCAN": -56.6}, "200 °C": {"r²SCAN+rVV10": -38.0, "rev-vdW-DF2": -38.9, "PBE0-D3(BJ)": -39.0, "r²SCAN": -41.0}, "400 °C": {"r²SCAN+rVV10": -31.0, "rev-vdW-DF2": -31.6, "PBE0-D3(BJ)": -31.6, "r²SCAN": -33.1}, "900 °C": {"r²SCAN+rVV10": -23.8, "rev-vdW-DF2": -24.2, "PBE0-D3(BJ)": -24.2, "r²SCAN": -25.0}}, "r²SCAN+rVV10's_in_each_cell": {"25 °C": [-66.1, -41.0, -51.9, -48.9, -53.9], "200 °C": [-47.0, -31.1, -38.0, -36.1, -39.3], "400 °C": [-37.3, -26.1, -31.0, -29.6, -31.8], "900 °C": [-27.5, -21.0, -23.8, -23.1, -24.3]}}, "by_cell": {"cell 1": {"search": "The potential tried 74 windows and relaxed 28 hops among 20 sites, in 15,420 force calls. The path repeats after 11.4 Å. DFT was run at 1 of its 7 tops, and at 7 of rival paths.", "highest_top": {"energy_above_the_free_gas_eV": {"r²SCAN+rVV10": 3.03, "rev-vdW-DF2": 3.05, "PBE0-D3(BJ)": 3.15, "r²SCAN": 3.32}, "r²SCAN+rVV10": {"it_is": "a converged saddle", "zero-point_energy_above_the_free_gas's_eV": 0.04, "gas's_wavenumbers_per_cm": [260, 310], "nearest_contacts_Å": "Ar···O 2.43, Ar···O 2.53, Ar···O 2.53, Ar···O 2.69, Ar···O 2.81, Ar···Si 2.92", "gas's_Bader_charge": -0.02, "from_its_centre_to_the_untouched_film's_nearest_atom_Å": 1.83, "film's_largest_move_Å": "O 0.63", "film's_strain_energy_eV": 1.51, "film's_bonds_changed": "none", "film's_atoms_within_4_Å_of_that_centre": "O 2.13 -0.59 -1.00; O -2.22 -0.95 -0.75; O -0.09 2.16 1.31; O -1.99 0.25 1.79; O -0.03 -2.65 -0.93; Si 2.43 0.96 -1.30; O 2.20 1.96 -0.04; Si -1.01 1.40 2.40; Si -2.92 -0.44 0.64; Si -1.57 -2.34 -1.28; Si 1.25 2.91 0.83; O 1.52 1.45 -2.55; Si 2.88 -1.72 -0.14; O 1.95 -2.79 0.63; Si 0.48 -3.41 0.39; O -0.52 -3.07 1.62; O -0.08 0.81 3.61; O 0.40 -0.55 -3.84; O 3.62 -0.99 1.12; Si 0.50 1.07 -3.76; O -3.93 0.70 0.13"}}, "barrier_to_diffusion_eV": {"r²SCAN+rVV10": 2.77, "rev-vdW-DF2": 2.66, "PBE0-D3(BJ)": 2.79, "r²SCAN": 2.79}, "the_step_across_that_top_in_r²SCAN+rVV10": {"gas's_move_Å": 5.3, "film's_largest_move_Å": 0.4, "smallest_ring_found_that_the_gas_passes_through": "Si₇O₇", "top_above_the_minima_on_its_two_sides,_at_the_relaxations'_settings_eV": [2.04, 2.55]}}, "cell 2": {"search": "The potential tried 71 windows and relaxed 11 hops among 15 sites, in 7,368 force calls. The path repeats after 11.6 Å. DFT was run at 3 of its 7 tops, and at 0 of rival paths.", "highest_top": {"energy_above_the_free_gas_eV": {"r²SCAN+rVV10": 1.56, "rev-vdW-DF2": 1.67, "PBE0-D3(BJ)": 1.64, "r²SCAN": 1.82}, "r²SCAN+rVV10": {"it_is": "a converged saddle", "zero-point_energy_above_the_free_gas's_eV": 0.03, "gas's_wavenumbers_per_cm": [170, 280], "nearest_contacts_Å": "Ar···O 2.49, Ar···O 2.68, Ar···O 2.71, Ar···O 2.82, Ar···Si 2.89, Ar···O 2.98", "gas's_Bader_charge": -0.01, "from_its_centre_to_the_untouched_film's_nearest_atom_Å": 1.9, "film's_largest_move_Å": "O 0.64", "film's_strain_energy_eV": 0.78, "film's_bonds_changed": "none", "film's_atoms_within_4_Å_of_that_centre": "O -1.64 -1.29 -1.37; O 1.54 -0.78 2.04; O 1.55 1.85 1.24; O 0.30 2.64 -0.95; Si 2.42 0.50 1.50; O -0.87 0.97 -2.68; O -1.08 -1.70 2.35; Si -2.06 -0.10 -2.38; Si 0.64 3.03 0.59; Si 0.28 -1.07 3.02; O 1.65 -1.27 -2.64; Si -1.16 -2.81 -1.46; Si -0.68 2.53 -2.22; O 3.44 0.13 0.29; O -0.60 -3.44 -0.05; O -0.15 0.37 3.61; O -0.63 3.36 1.57; O -3.28 0.73 -1.70; O 2.93 1.06 -2.48"}}, "barrier_to_diffusion_eV": {"r²SCAN+rVV10": 1.81, "rev-vdW-DF2": 1.84, "PBE0-D3(BJ)": 1.82, "r²SCAN": 1.83}, "the_step_across_that_top_in_r²SCAN+rVV10": {"gas's_move_Å": 3.1, "film's_largest_move_Å": 0.5, "smallest_ring_found_that_the_gas_passes_through": "Si₈O₈", "top_above_the_minima_on_its_two_sides,_at_the_relaxations'_settings_eV": [1.28, 0.4]}}, "cell 3": {"search": "The potential tried 72 windows and relaxed 24 hops among 16 sites, in 15,144 force calls. The path repeats after 11.6 Å. DFT was run at 1 of its 3 tops, and at 0 of rival paths.", "highest_top": {"energy_above_the_free_gas_eV": {"r²SCAN+rVV10": 2.2, "rev-vdW-DF2": 2.29, "PBE0-D3(BJ)": 2.29, "r²SCAN": 2.48}, "r²SCAN+rVV10": {"it_is": "a converged saddle", "zero-point_energy_above_the_free_gas's_eV": 0.03, "gas's_wavenumbers_per_cm": [180, 310], "nearest_contacts_Å": "Ar···O 2.54, Ar···O 2.57, Ar···O 2.59, Ar···Si 2.71, Ar···O 2.72, Ar···O 2.72", "gas's_Bader_charge": -0.01, "from_its_centre_to_the_untouched_film's_nearest_atom_Å": 1.99, "film's_largest_move_Å": "O 0.60", "film's_strain_energy_eV": 0.98, "film's_bonds_changed": "none", "film's_atoms_within_4_Å_of_that_centre": "O 1.48 1.82 0.99; O 0.22 -1.18 -2.27; O -0.74 -2.48 0.11; Si 0.05 2.57 0.87; O -0.55 2.58 -0.66; O -0.90 -1.10 2.32; Si -0.10 -2.50 -1.37; O -1.10 1.95 1.83; O -1.72 0.81 -2.45; Si -0.57 -2.60 1.73; O -3.13 0.66 0.74; Si -1.13 2.32 -2.15; O 3.49 0.15 0.30; Si 3.06 1.53 1.04; O 1.34 -3.15 -1.09; Si -2.69 1.73 1.87; Si 1.37 -0.95 -3.39; O -3.37 -1.83 0.07; O 0.88 -3.10 2.22; O 1.87 0.59 -3.44"}}, "barrier_to_diffusion_eV": {"r²SCAN+rVV10": 2.17, "rev-vdW-DF2": 2.17, "PBE0-D3(BJ)": 2.16, "r²SCAN": 2.19}, "the_step_across_that_top_in_r²SCAN+rVV10": {"gas's_move_Å": 8.5, "film's_largest_move_Å": 0.7, "smallest_ring_found_that_the_gas_passes_through": "Si₉O₉", "top_above_the_minima_on_its_two_sides,_at_the_relaxations'_settings_eV": [0.94, 2.12]}}, "cell 4": {"search": "The potential tried 72 windows and relaxed 22 hops among 19 sites, in 13,509 force calls. The path repeats after 11.7 Å. DFT was run at 1 of its 4 tops, and at 2 of rival paths.", "highest_top": {"energy_above_the_free_gas_eV": {"r²SCAN+rVV10": 2.02, "rev-vdW-DF2": 2.26, "PBE0-D3(BJ)": 2.09, "r²SCAN": 2.28}, "r²SCAN+rVV10": {"it_is": "a converged saddle", "zero-point_energy_above_the_free_gas's_eV": 0.03, "gas's_wavenumbers_per_cm": [190, 300], "nearest_contacts_Å": "Ar···O 2.52, Ar···O 2.65, Ar···Si 2.69, Ar···O 2.75, Ar···O 2.78, Ar···O 2.80", "gas's_Bader_charge": -0.01, "from_its_centre_to_the_untouched_film's_nearest_atom_Å": 1.71, "film's_largest_move_Å": "O 1.05", "film's_strain_energy_eV": 0.95, "part_of_that_which_stays_once_the_film_is_relaxed_without_the_gas_eV": 0.08, "film's_bonds_changed": "none", "film's_atoms_within_4_Å_of_that_centre": "O 0.68 -2.36 -0.57; O 0.75 1.60 1.97; Si -0.22 2.50 0.98; O -1.75 2.02 0.65; O -1.72 1.17 -1.85; O 0.54 2.71 -0.45; O 1.09 -1.52 2.13; O -0.85 -1.22 -2.43; Si 0.59 -2.64 1.02; Si 0.47 -2.07 -2.15; Si -2.67 1.53 -0.59; Si -1.67 0.04 -2.99; O 2.20 1.41 -2.23; O -0.95 -3.02 1.40; O -3.55 0.26 -0.09; O 1.79 -1.44 -2.81; Si 1.67 2.81 -1.59; Si 2.30 1.83 2.40; O 3.35 0.78 1.71"}}, "barrier_to_diffusion_eV": {"r²SCAN+rVV10": 2.17, "rev-vdW-DF2": 2.31, "PBE0-D3(BJ)": 2.16, "r²SCAN": 2.19}, "the_step_across_that_top_in_r²SCAN+rVV10": {"gas's_move_Å": 6.4, "film's_largest_move_Å": 0.5, "smallest_ring_found_that_the_gas_passes_through": "Si₈O₈", "top_above_the_minima_on_its_two_sides,_at_the_relaxations'_settings_eV": [0.88, 2.17]}}, "cell 5": {"search": "The potential tried 74 windows and relaxed 29 hops among 17 sites, in 19,280 force calls. The path repeats after 11.8 Å. DFT was run at 4 of its 6 tops, and at 2 of rival paths.", "highest_top": {"energy_above_the_free_gas_eV": {"r²SCAN+rVV10": 2.33, "rev-vdW-DF2": 2.49, "PBE0-D3(BJ)": 2.39, "r²SCAN": 2.6}, "r²SCAN+rVV10": {"it_is": "a converged saddle", "zero-point_energy_above_the_free_gas's_eV": 0.03, "gas's_wavenumbers_per_cm": [170, 300], "nearest_contacts_Å": "Ar···O 2.53, Ar···O 2.58, Ar···O 2.65, Ar···O 2.66, Ar···O 2.83, Ar···Si 2.97", "gas's_Bader_charge": -0.01, "from_its_centre_to_the_untouched_film's_nearest_atom_Å": 1.99, "film's_largest_move_Å": "O 0.67", "film's_strain_energy_eV": 1.26, "film's_bonds_changed": "none", "film's_atoms_within_4_Å_of_that_centre": "O -1.82 -1.75 0.07; O 0.69 2.43 -0.54; O 1.98 1.10 1.37; O -0.29 -1.48 -2.19; O -0.33 0.73 2.71; Si 2.14 2.05 0.11; Si -1.76 -1.81 -1.58; Si 1.29 0.45 2.66; Si 0.80 -0.59 -2.97; O 1.62 -1.14 2.55; O 2.22 -0.82 -2.25; O 0.61 1.03 -3.09; O 3.11 1.30 -0.96; Si -1.68 -2.86 1.28; O -2.68 -0.74 -2.34; Si -1.67 1.67 2.78; O -3.04 1.20 2.01; Si 3.53 -0.03 -1.81; Si 0.10 3.82 -1.09"}}, "barrier_to_diffusion_eV": {"r²SCAN+rVV10": 2.3, "rev-vdW-DF2": 2.31, "PBE0-D3(BJ)": 2.26, "r²SCAN": 2.31}, "the_step_across_that_top_in_r²SCAN+rVV10": {"gas's_move_Å": 5.4, "film's_largest_move_Å": 0.3, "smallest_ring_found_that_the_gas_passes_through": "Si₁₀O₁₀", "top_above_the_minima_on_its_two_sides,_at_the_relaxations'_settings_eV": [2.29, 1.44]}}}, "run_times": ["r²SCAN+rVV10 relaxation and vibrations of the free gas, in VASP (1 atoms): 98 s on 16 vCPUs (Intel Xeon).", "single points in r²SCAN+rVV10, then rev-vdW-DF2, then r²SCAN, then PBE0-D3(BJ), in VASP, 16 runs (1 to 121 atoms): 177 to 1,926 s each on 16 vCPUs (AMD EPYC, Intel Xeon).", "r²SCAN+rVV10 relaxation of the film alone, in VASP, 10 runs (120 atoms): 204 to 514 s each on 16 vCPUs (AMD EPYC, Intel Xeon).", "the search for sites and paths with the learned potential PET-MAD-S 1.6, 5 runs (121 atoms): 2,226 to 5,786 s each on 16 vCPUs (AMD EPYC).", "r²SCAN+rVV10 relaxation of the gas at a site, in VASP, 12 runs (121 atoms): 153 to 332 s each on 16 vCPUs (AMD EPYC, Intel Xeon).", "r²SCAN+rVV10 search for the saddle at a top, in VASP, 21 runs (121 atoms): 396 to 920 s each on 16 vCPUs (AMD EPYC, Intel Xeon).", "r²SCAN+rVV10 relaxations from both sides of the highest top, in VASP, 5 runs (121 atoms): 908 to 2,659 s each on 16 vCPUs (AMD EPYC, Intel Xeon).", "single points in r²SCAN+rVV10, in VASP, 10 runs (120 atoms): 219 to 550 s each on 16 vCPUs (AMD EPYC, Intel Xeon).", "r²SCAN+rVV10 vibrations of the gas in the held film, in VASP, 10 runs (121 atoms): 438 to 663 s each on 16 vCPUs (AMD EPYC, Intel Xeon)."]}